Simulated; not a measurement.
{"formula": "Zr7In", "space_group": "Fm-3m", "property": "plasma frequency and Fermi velocity", "method": {"name": "r²SCAN", "program": "The DFT code and BoltzTraP2 26.3.1", "known_error": "In our tests on 28 metals, its plasma frequencies missed the measured ones by 13% in the median and were mostly too high, most of all in the magnets Fe and FeSn, at 1.7 and 2.6 times the measured."}, "notes": ["BoltzTraP2 interpolated the bands from 286 irreducible k-points. The sums over the Fermi surface are at 300 K, without spin–orbit coupling. The plasma frequency is Drude's, unscreened. All electrons are taken to have one mean free path λ, which isn't calculated. Correlations that make electrons heavier are left out."], "values": {"plasma_frequency_eV": 3.74, "rms_fermi_velocity_1e5_m_per_s": 3.25, "resistivity_times_mean_free_path_1e-16_ohm_m2": 12.4}, "structure": {"cell": {"a": 9.025}, "sites": [["Zr", "4a", 0, 0, 0], ["Zr", "24d", 0, 0.25, 0.25], ["In", "4b", 0.5, 0.5, 0.5]], "relaxed_in": "r²SCAN", "starting_structure": "a calculated one from the Alexandria database"}, "ground_state": {"method": "r²SCAN", "program": "dft", "energy_above_hull_meV_per_atom": 82, "magnetic_order": "none"}, "notes_on_the_results": {"notes": ["On their own k-mesh, these sums have 1.16 states per eV and atom at the Fermi level."]}, "run_times": {"this_property": ["r²SCAN single point with band energies, 3 runs (8 atoms, 6×6×6 k-mesh): from 8 s (bands at 22 k-points) to 15 s (bands at 120 k-points) on 4 vCPUs (AMD EPYC), summing to 33 s.", "r²SCAN single point with band energies, 4 runs (8 atoms, 6×6×6 k-mesh): from 9 s (bands at 286 k-points) to 17 s (bands at 320 k-points) on 16 vCPUs (AMD EPYC), summing to 55 s.", "BoltzTraP2, band interpolation and Boltzmann transport, 4 runs (8 atoms, 9 bands): from 8 s (56 irreducible k-points) to 11 s (286 irreducible k-points) on 4 vCPUs (Intel Xeon), summing to 37 s.", "Together these used 19 vCPU-minutes."]}}